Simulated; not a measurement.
{"formula": "CaRh2O4", "space_group": "Pnma", "property": "lattice thermal conductivity", "of": {"temperature_K": 300}, "method": {"name": "the phonons' Boltzmann equation with three-phonon, four-phonon and isotope scattering, and wave-like tunnelling between branches, on forces from r²SCAN", "program": "The DFT code, phono3py 4.13 and FourPhonon 1.3, with our own scripts for the force constants", "known_error": "In our test of r²SCAN near 300 K on 44 crystals that are bonded in three dimensions, it lay typically 13% above single crystals' measured values and 50% above polycrystals', and one in ten was off by a factor of 2."}, "notes": ["The conductivity is a mean over directions, for the perfect lattice as it is at 0 K, whether or not that survives to this temperature.", "The force constants were fitted to the forces in 50 randomly displaced supercells, with Born charges found by perturbation theory with r²SCAN.", "The strongest bonds set the cubic forces' share, which says little of a loosely held atom.", "The carriers' medians are weighted by the heat that each mode carries, and that of the free path needn't be the product of the other two. These medians follow whichever modes still carry the heat, so more scattering can raise them.", "The carriers' speed along a direction is only its part that way, and the figures that name no direction are of the mean.", "Branches are counted from the lowest at each wavevector.", "The phonons' mesh has 195 wavevectors, and a listed mode's share of the heat is that of all its equivalent wavevectors together. The modes nearest Γ also stand for the longer waves that the mesh misses, so their shares, and those of the lowest frequencies, depend on the mesh. The four-phonon rates are sampled at random, so the lifetime and share of a mode that is scattered mostly that way can be far off.", "Tunnelling between branches is in the conductivity, and is left out of the shares of the heat and of the medians.", "The crystal is taken as perfectly ordered, and any mixing of its elements on one kind of site, as in a solid solution, would usually lower the conductivity, and greatly if their masses differ widely.", "An element's sites are numbered in the order in which the structure lists them.", "Wavevectors q are in the reciprocal axes of the conventional cell.", "The remaining notes are on the crystal's structure and ground state.", "In our tests on compounds of Rh, Ir, Pd, Pt or Au with oxygen or a halogen, the gap in r²SCAN was typically 30 to 50% narrower than HSE06's, which may itself be too wide."], "structure": {"cell": {"a": 9.027, "b": 3.116, "c": 10.775}, "sites": [["Ca", "4c", 0.2348, 0.25, 0.161], ["Rh", "4c", 0.0529, 0.25, 0.3838], ["Rh", "4c", 0.0911, 0.25, 0.9019], ["O", "4c", 0.0878, 0.25, 0.5733], ["O", "4c", 0.307, 0.25, 0.8323], ["O", "4c", 0.3818, 0.25, 0.5275], ["O", "4c", 0.4597, 0.25, 0.2888]], "relaxed_in": "r²SCAN", "starting_structure": "a measured one from the Crystallography Open Database"}, "values": {"conductivity_W_per_m_K": 15, "conductivity_by_axis_W_per_m_K": {"a": 7.5, "b": 26, "c": 11}, "isotopically_pure_conductivity_W_per_m_K": 15, "conductivity_in_100_nm_grains_W_per_m_K": 9.5, "conductivity_by_axis_within_one_100_nm_grain_W_per_m_K": {"a": 4.8, "b": 18, "c": 6.2}, "frequency_below_which_heat_is_carried_in_100_nm_grains_cm-1": {"50%": 124, "90%": 264}, "percent_of_heat_by_the_lowest_three_branches_in_100_nm_grains": 36, "lattice_thermal_diffusivity_mm2_per_s": 5.1, "isochoric_heat_capacity_MJ_per_m3_K": 2.88, "heat_carriers": {"median_free_path_nm": 45, "median_speed_km_per_s": 3.7, "median_lifetime_ps": 10.0, "percent_of_heat_capacity_that_carries_half_the_heat": 1.3}, "heat_carriers_along_the_best_direction": {"median_speed_km_per_s": 2.9, "median_lifetime_ps": 7.7, "percent_of_heat_capacity_that_carries_half_the_heat": 1.5}, "heat_carriers_along_the_worst_direction": {"median_speed_km_per_s": 2.5, "median_lifetime_ps": 10, "percent_of_heat_capacity_that_carries_half_the_heat": 0.51}, "frequency_below_which_heat_is_carried_cm-1": {"50%": 101, "90%": 209}, "percent_of_heat_by_frequency_cm-1": {"0 to 100": 48, "100 to 150": 28, "150 to 200": 13, "200 to 250": 4, "250 to 300": 3, "over 300": 4}, "percent_of_heat_by_branch": {"1": 12, "2": 22, "3": 13, "4": 11, "5": 8, "6": 3, "7 to 84": 31}, "modes_that_carry_the_most_heat": [{"branch": 3, "at": "q = (0, 1/13, 0)", "equivalent_wavevectors": 2, "frequency_cm-1": 63, "speed_km_per_s": 7.6, "lifetime_ps": 47, "percent_of_heat": 4.5}, {"branch": 2, "at": "q = (0, 1/13, 1/3)", "equivalent_wavevectors": 4, "frequency_cm-1": 54, "speed_km_per_s": 4.1, "lifetime_ps": 72, "percent_of_heat": 4.1}, {"branch": 3, "at": "q = (1/5, 1/13, 0)", "equivalent_wavevectors": 4, "frequency_cm-1": 75, "speed_km_per_s": 6.8, "lifetime_ps": 26, "percent_of_heat": 3.4}, {"branch": 5, "at": "q = (1/5, 1/13, 1/3)", "equivalent_wavevectors": 8, "frequency_cm-1": 101, "speed_km_per_s": 6.3, "lifetime_ps": 12, "percent_of_heat": 2.7}, {"branch": 2, "at": "q = (1/5, 1/13, 1/3)", "equivalent_wavevectors": 8, "frequency_cm-1": 60, "speed_km_per_s": 4.0, "lifetime_ps": 26, "percent_of_heat": 2.4}, {"branch": 5, "at": "q = (0, 1/13, 1/3)", "equivalent_wavevectors": 4, "frequency_cm-1": 93, "speed_km_per_s": 6.7, "lifetime_ps": 14, "percent_of_heat": 2.1}, {"branch": 4, "at": "q = (0, 0, 1/3)", "equivalent_wavevectors": 2, "frequency_cm-1": 71, "speed_km_per_s": 6.5, "lifetime_ps": 19, "percent_of_heat": 1.9}, {"branch": 4, "at": "q = (1/5, 0, 1/3)", "equivalent_wavevectors": 4, "frequency_cm-1": 82, "speed_km_per_s": 6.2, "lifetime_ps": 13, "percent_of_heat": 1.7}], "heat_capacity_weighted_anharmonic_linewidth_percent_of_frequency": 1.3, "cubic_forces_at_classical_thermal_displacements_percent_of_harmonic": 13, "four_phonon_percent_of_heat_carrying_phonons_scattering": 19, "tunnelling_percent_of_conductivity": 3}, "ground_state": {"method": "r²SCAN", "program": "dft", "energy_above_hull_meV_per_atom": 0, "magnetic_order": "none"}, "notes_on_the_results": {"notes": ["The conductivity would be 42% higher without four-phonon scattering, and 3% lower in the relaxation-time approximation. The rise without four-phonon scattering is more than those collisions' share suggests, partly since it rests on modes with little other scattering, which are sampled coarsely.", "Our own correction for the longest sound waves, which phono3py's mesh samples poorly, gives 13% of the conductivity.", "The grains' walls are taken to scatter every phonon. The conductivity in grains includes 0.49 W/(m K) of tunnelling, which was calculated again with the walls' scattering added to the modes' widths. The values by axis within one grain include tunnelling.", "Tunnelling isn't calculated again for the mean values without four-phonon scattering and with one isotope of each element, but is held at 0.49 W/(m K).", "By the fitted force constants, the lowest optical mode at Γ is 98 cm⁻¹, moving the atoms mostly along c, with 75% of its kinetic energy on Rh (45% on Rh1 and 30% on Rh2) and 20% on O; and the lowest mode of the waves that double the cell, at q = (0, 0, 1/2), is 50 cm⁻¹, moving the atoms mostly along a, with 65% of its kinetic energy on Rh (33% on Rh2 and 32% on Rh1), 22% on O and 12% on Ca. A mode can be low because its atoms are heavy, so these shares needn't show which atom is held most loosely.", "A separate calculation of its harmonic spectrum, by frozen waves, found no imaginary mode at its own wavevectors."]}, "run_times": {"this_property": ["Drawing of randomly displaced supercells: 2 s on 4 vCPUs (AMD EPYC).", "r²SCAN single point, 54 runs: from 29 s (84 atoms, 2×2×2 k-mesh) to 12 min (140 atoms, 2×2×2 k-mesh) on 4 vCPUs, summing to 2.1 h.", "r²SCAN DFPT permittivity and Born charges with their ground state (28 atoms, 84 k-points, further k-points of its own for the field's response): 64 s on 4 vCPUs (Intel Xeon 6975P-C).", "phono3py and FourPhonon, phonon Boltzmann transport with three-phonon scattering and randomly sampled four-phonon processes, after a fit of force constants to given forces (28 atoms, 195 three-phonon q-points): 7.0 min on 16 vCPUs (AMD EPYC).", "Together these used 10 vCPU-hours."]}}